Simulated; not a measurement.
{"material": "amorphous Si₆₈H₂₃N₉ at 2.137 g/cm³", "family": "covalent amorphous films", "design": {"base": "Si", "second": "H", "second_percent": 23, "third": "N", "third_percent": 9, "fourth": null, "fourth_percent": 0, "packing": 93}, "nominal_atomic_percent": {"H": 23.0, "N": 9.0, "Si": 68.0}, "method": "One cell of this glass, which learned potentials quenched from the melt and DFT then relaxed. One cell's values scatter about the glass's. Springs hindered gas molecules from forming while it was hot, and where there is Si they also hinder any O from bonding to C or H. The density is an input. So fast a quench leaves far more dangling bonds than a real film has, and the composition may really crystallise or unmix. VASP then calculated the cells in r²SCAN+rVV10 at one k-point, without spin. A cell counts as relaxed if no force is over 0.15 eV/Å. A learned potential proposes how the ions follow a strain or a field, and directions in which it slides are pinned. That can leave one cell's modulus a fifth too high. The moduli are Voigt's averages, an upper bound. Neighbours are counted within 0.4 Å of the sum of their covalent radii but not across four-membered rings, and their means are over the atoms other than hydrogen. The mean bond length averages each kind of bond's median, and leaves out bonds to hydrogen. The formation energy is from the elements' crystals and molecules, whose runs had their own cutoff and k-meshes, with no correction. The electrons' responses are plain r²SCAN's. The spectrum is of independent electrons on a finer mesh, with the empty bands raised by HSE06's shift. The index is at 633 nm, from ε∞ in a finite field, with that spectrum's dispersion. A defect's absorption can pull a cell's index below √ε∞.", "check_against_measurements": {"summary": "Against measurements on deposited films, at their measured densities, this method's mean error, and its root-mean-square error in a change, were: Young's modulus 15% high and 31% (9 cases, and 4 with no value); index 31% high and 76% (10 cases, and 7 with no value); dielectric constant κ 4% low and 23% (13 cases, and 1 with no value). Over amorphous materials of all sorts, they were 1% high and 2% for 50 bond lengths, and 1% high and 13% for 53 coordination numbers. The index did no better than predicting no change. No formation energy or thermal conductivity was compared.", "properties": {"Young's modulus": {"bar": "missed, with an error in a change of 31%, against a bar of 22% and 143% for predicting no change", "least_change_taken_as_resolved": "37%"}, "dielectric constant κ": {"bar": "missed, with an error in a change of 23%, against a bar of 15% and 40% for predicting no change", "least_change_taken_as_resolved": "27%"}, "mean bond length": {"bar": "missed, with an error in a change of 2.7% among films, against a bar of 2% and 22% for predicting no change", "least_change_taken_as_resolved": "4%"}, "mean coordination number": {"bar": "missed, with an error in a change of 13% (15% among films), against a bar of 10% and 69% for predicting no change", "least_change_taken_as_resolved": "17%"}}, "failed": {"refractive index": "an error in a change of 76%, against a bar of 3.5% and 18% for predicting no change"}}, "atoms_in_the_cell": {"H": 27, "N": 11, "Si": 81}, "density_g_per_cm3": 2.137, "youngs_modulus_gpa": 90.914, "mean_coordination": 3.848, "mean_bond_length_angstrom": 2.252, "formation_energy_ev_per_atom": 0.043, "pressure_gpa": 0.215, "static_dielectric_constant": 13.023, "refractive_index": 3.509, "bulk_modulus_gpa": 59.544, "shear_modulus_gpa": 36.496, "electronic_dielectric_constant": 11.071, "hse06_gap_between_levels_at_gamma_ev": 0.871, "failures": [], "structure_from_the_learned_potential": {"cubic_cell_side_angstrom": 12.404, "positions_angstrom": {"H": [[3.221, 12.066, 2.884], [6.181, 11.672, 9.586], [11.497, 10.836, 11.274], [7.678, 0.79, 12.059], [11.888, 9.479, 2.897], [6.077, 1.201, 1.391], [2.695, 12.165, 11.689], [11.899, 0.442, 12.09], [5.787, 5.829, 12.385], [0.153, 11.812, 2.713], [7.372, 9.891, 3.581], [2.384, 1.082, 9.071], [9.738, 10.632, 3.6], [6.901, 5.243, 10.541], [1.893, 10.44, 2.473], [0.826, 0.798, 0.663], [1.874, 3.928, 9.424], [9.188, 10.401, 11.883], [6.225, 1.679, 9.544], [11.892, 3.702, 12.029], [4.476, 11.693, 1.15], [4.996, 11.977, 11.885], [5.484, 8.159, 3.376], [7.751, 10.657, 1.295], [3.729, 8.264, 10.341], [6.059, 3.008, 11.249], [3.721, 2.552, 10.06]], "N": [[1.643, 3.588, 2.484], [1.964, 3.223, 11.914], [3.745, 4.677, 1.092], [8.219, 7.084, 11.829], [10.22, 11.176, 1.741], [5.039, 0.524, 11.537], [0.201, 1.116, 12.34], [3.616, 1.883, 1.371], [9.561, 10.734, 4.594], [5.509, 3.166, 12.09], [3.896, 5.035, 10.743]], "Si": [[11.672, 6.099, 3.163], [1.534, 10.808, 5.482], [0.47, 2.519, 11.445], [1.526, 5.186, 3.247], [0.233, 10.162, 12.314], [8.383, 6.18, 4.743], [8.343, 1.798, 8.072], [3.827, 2.222, 6.646], [2.844, 10.898, 7.474], [8.162, 4.084, 2.29], [5.75, 8.903, 0.358], [2.099, 6.676, 8.38], [10.417, 7.269, 4.927], [12.208, 11.318, 8.248], [4.964, 1.593, 4.668], [10.924, 1.275, 5.551], [3.702, 8.928, 11.682], [9.819, 2.969, 6.617], [11.879, 10.687, 2.026], [8.011, 0.638, 3.234], [10.833, 4.429, 0.607], [0.128, 1.113, 7.276], [2.907, 8.974, 4.913], [4.962, 10.506, 1.891], [3.434, 6.098, 2.045], [3.346, 1.132, 2.944], [9.0, 7.593, 0.926], [7.007, 2.653, 3.84], [2.453, 7.825, 0.872], [5.758, 11.892, 5.472], [9.106, 9.433, 9.556], [4.153, 5.801, 9.194], [9.964, 9.48, 5.67], [6.066, 7.33, 9.17], [11.049, 4.181, 8.22], [11.17, 6.713, 0.919], [5.065, 1.664, 0.421], [5.569, 7.256, 2.187], [7.007, 3.756, 7.645], [6.782, 6.926, 6.162], [8.026, 3.949, 5.517], [12.13, 9.768, 6.502], [7.718, 6.364, 2.524], [0.348, 5.522, 7.319], [4.735, 4.226, 7.458], [7.682, 5.957, 8.108], [7.648, 12.196, 6.921], [11.404, 1.787, 3.3], [9.784, 1.138, 9.912], [4.867, 5.685, 5.645], [9.025, 1.425, 12.118], [2.919, 6.877, 6.1], [1.559, 10.208, 9.282], [9.118, 12.304, 5.137], [6.253, 8.826, 7.312], [2.69, 3.331, 1.13], [9.702, 5.771, 9.265], [9.865, 0.517, 1.83], [9.07, 10.108, 0.926], [6.597, 11.154, 3.437], [2.953, 9.391, 2.579], [1.329, 2.16, 3.515], [8.715, 3.697, 0.072], [10.482, 11.31, 9.821], [11.792, 2.264, 9.295], [1.636, 4.89, 5.545], [5.371, 0.499, 9.839], [4.566, 10.008, 6.246], [2.863, 3.67, 10.486], [10.794, 7.812, 9.08], [8.312, 9.953, 7.419], [8.264, 5.492, 11.09], [1.655, 2.515, 5.89], [0.695, 8.026, 9.77], [4.825, 4.747, 12.172], [3.558, 0.554, 8.302], [0.428, 7.865, 12.137], [7.313, 8.327, 10.981], [2.265, 10.783, 11.394], [10.563, 3.957, 2.87], [11.625, 7.494, 6.912]]}}, "structure_relaxed_by_dft": {"cubic_cell_side_angstrom": 12.404, "positions_angstrom": {"H": [[3.254, 12.087, 2.932], [6.165, 11.703, 9.59], [11.611, 10.748, 11.5], [7.662, 0.677, 12.087], [11.885, 9.424, 2.988], [6.081, 1.246, 1.457], [2.712, 12.182, 11.717], [11.878, 0.415, 12.115], [5.791, 5.838, 12.376], [0.124, 11.756, 2.83], [7.409, 9.895, 3.535], [2.335, 1.143, 9.087], [9.697, 10.671, 3.557], [6.878, 5.201, 10.499], [1.926, 10.455, 2.46], [0.789, 0.793, 0.701], [1.895, 3.887, 9.396], [9.411, 10.267, 11.845], [6.192, 1.713, 9.595], [11.878, 3.712, 12.024], [4.43, 11.686, 1.175], [4.986, 11.97, 11.937], [5.468, 8.151, 3.405], [7.783, 10.659, 1.113], [3.737, 8.285, 10.332], [6.006, 2.983, 11.211], [3.749, 2.526, 10.085]], "N": [[1.629, 3.595, 2.475], [1.945, 3.2, 11.898], [3.744, 4.657, 1.08], [8.186, 7.019, 11.829], [10.225, 11.117, 1.768], [5.067, 0.516, 11.585], [0.188, 1.092, 12.348], [3.614, 1.881, 1.388], [9.575, 10.762, 4.561], [5.502, 3.16, 12.08], [3.878, 5.028, 10.749]], "Si": [[11.681, 6.101, 3.158], [1.581, 10.901, 5.487], [0.474, 2.459, 11.417], [1.517, 5.203, 3.243], [0.264, 10.155, 12.4], [8.396, 6.243, 4.708], [8.314, 1.859, 8.033], [3.857, 2.256, 6.687], [2.819, 10.925, 7.536], [8.163, 4.076, 2.264], [5.742, 8.9, 0.389], [2.105, 6.691, 8.367], [10.442, 7.278, 4.907], [12.162, 11.308, 8.186], [4.974, 1.628, 4.69], [10.929, 1.293, 5.549], [3.707, 8.94, 11.675], [9.82, 3.007, 6.576], [11.884, 10.629, 2.11], [8.008, 0.641, 3.231], [10.81, 4.384, 0.589], [0.133, 1.118, 7.266], [2.923, 9.006, 4.938], [4.973, 10.516, 1.899], [3.448, 6.086, 2.026], [3.349, 1.157, 2.978], [9.003, 7.551, 0.914], [7.033, 2.668, 3.859], [2.479, 7.814, 0.866], [5.76, 11.909, 5.488], [9.064, 9.343, 9.604], [4.144, 5.816, 9.206], [10.033, 9.513, 5.614], [6.047, 7.324, 9.172], [11.032, 4.195, 8.201], [11.181, 6.688, 0.899], [5.078, 1.673, 0.455], [5.563, 7.251, 2.208], [7.0, 3.809, 7.65], [6.837, 6.969, 6.16], [8.022, 4.015, 5.518], [12.194, 9.76, 6.45], [7.716, 6.357, 2.502], [0.337, 5.537, 7.336], [4.744, 4.283, 7.475], [7.686, 6.006, 8.086], [7.656, 12.218, 6.916], [11.405, 1.756, 3.292], [9.696, 1.171, 9.863], [4.925, 5.692, 5.587], [9.005, 1.333, 12.111], [2.971, 6.892, 6.097], [1.494, 10.241, 9.334], [9.132, 12.33, 5.125], [6.281, 8.853, 7.347], [2.678, 3.32, 1.126], [9.693, 5.76, 9.261], [9.865, 0.467, 1.834], [9.115, 10.059, 0.88], [6.608, 11.15, 3.45], [2.971, 9.391, 2.598], [1.316, 2.175, 3.525], [8.695, 3.622, 0.042], [10.1, 11.36, 9.26], [11.741, 2.265, 9.289], [1.639, 4.95, 5.546], [5.347, 0.519, 9.881], [4.567, 10.047, 6.313], [2.878, 3.644, 10.48], [10.8, 7.799, 9.083], [8.404, 9.983, 7.406], [8.248, 5.427, 11.061], [1.691, 2.549, 5.89], [0.696, 8.038, 9.776], [4.829, 4.746, 12.163], [3.53, 0.594, 8.353], [0.447, 7.856, 12.144], [7.26, 8.26, 10.996], [2.272, 10.797, 11.437], [10.57, 3.946, 2.863], [11.633, 7.518, 6.913]]}}, "run_times": ["melt and quenches on learned NEPs in LAMMPS, and an anneal on PET-MAD-S 1.6, 6 runs (118 to 119 atoms): 5,332 to 7,005 s each on 4 vCPUs (AMD EPYC).", "r²SCAN+rVV10 relaxation in VASP, 6 runs (118 to 119 atoms): 425 to 1,588 s each on 16 vCPUs (AMD EPYC).", "r²SCAN response to a field in VASP, 4 runs (118 to 119 atoms): 1,915 to 3,576 s each on 16 vCPUs (AMD EPYC).", "r²SCAN+rVV10 force constants in VASP, 4 runs (118 to 119 atoms): 1,001 to 1,792 s each on 16 vCPUs (AMD EPYC, Intel Xeon).", "r²SCAN+rVV10 elastic constants in VASP, 6 runs (118 to 119 atoms): 922 to 2,172 s each on 16 vCPUs (AMD EPYC, Intel Xeon).", "HSE06 levels in VASP, 4 runs (118 to 119 atoms): 107 to 342 s each on 16 vCPUs (AMD EPYC).", "r²SCAN optical spectrum in VASP, 4 runs (118 to 119 atoms): 1,081 to 1,395 s each on 16 vCPUs (AMD EPYC)."]}